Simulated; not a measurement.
{"title": "Co-reactant's ligand exchange, on amorphous InGaZnO₄ with 6.9 OH per nm²: first MgCp₂ binds at O–H and loses Cp as CpH; and in this step H₂O replaces the grafted group's Cp with OH, releasing CpH", "sort": "co-reactant's ligand exchange", "process": "Steps of this sort occur in a co-reactant's half-cycle of atomic layer deposition. These molecules and this surface are one of many combinations that were calculated for comparison, and need not be a working process.", "equation": "O–Mg(C₅H₅)* + H₂O → O–Mg(OH)* + CpH", "notation": "A star marks what is bound to the surface. The atoms before a grafted atom count the surface's hydrogens that its ligands have taken, and it may be bonded to more. Cp is cyclopentadienyl.", "surface": "amorphous InGaZnO₄ with 6.9 OH per nm², carrying the product of O–H* + MgCp₂ → O–Mg(C₅H₅)* + CpH. Its Mg atom is bonded to one O and one OH of the face's own", "molecules": ["MgCp₂, bis(cyclopentadienyl)magnesium", "H₂O, water", "CpH, cyclopentadiene"], "series": [{"series": "on several surfaces: first MgCp₂ binds at X–H and loses Cp as CpH; and in this step H₂O replaces the grafted group's Cp with OH, releasing CpH", "what_changes": "the surface", "here": "amorphous InGaZnO₄ with 6.9 OH per nm²"}, {"series": "on amorphous InGaZnO₄ with 6.9 OH per nm²: first M(C₅H₅)₂ binds at O–H and loses Cp as CpH; and in this step H₂O replaces the grafted group's Cp with OH, releasing CpH", "what_changes": "the central atom M", "here": "Mg"}], "method": {"slab": "The slab was cut from a glass that the learned potential PET-MAD-S 1.6 quenched from the melt, and that r²SCAN+rVV10 relaxed to zero stress. Its lower part is held, and carries three split water molecules. That potential placed the water, and annealed the slab, and r²SCAN+rVV10 then chose among several forms. This is one patch of 1.2 nm² of one glass, whose sites differ from each other and from other patches'. For this record DFT relaxed all but the 49 held atoms of the slab's 115 (Ga₁₂In₁₂MgZn₁₂C₅H₁₈O₅₅), in a periodic cell of 10.83 by 10.76 Å at 88° (1.16 nm²) that is 27.5 Å high.", "dft": "Plane-wave PAW DFT in our DFT code, with a cutoff of 540 eV (around which the plane waves fade out), the Γ point alone, Gaussian smearing of 0.01 eV and a dipole correction. Each gas is one molecule in a box, at the same cutoff. Structures were converged on r²SCAN+rVV10's own forces, to 0.03 eV/Å unless a doubt says otherwise, by our optimiser, in which a learned potential only chooses the next point. Each energy is then a single point with a search for lower electronic states, magnetic ones included. The values in HSE06-D3(BJ), rev-vdW-DF2 and RPBE are such single points on r²SCAN+rVV10's structures, and not those methods' own minima or saddles. RPBE has no dispersion term, so can put a state that dispersion binds, as it does a large adsorbed molecule, far too high.", "search": "Paths were searched with the potential PET-MAD (PET-MAD-S 1.6, learned from r²SCAN without spin), with D3(BJ) added. From 7 choices of reacting atoms it relaxed 223 poses with the bonds half made, tried to climb from 32 of them to saddles, and drove the bonds from 20 other starts, and found 31 paths, repeats included. The choices were of these sorts: at the grafted Mg, with the molecule's hydrogen going straight to the C₅H₅; at the grafted Mg, with the molecule's proton passed on by an OH bonded to one Ga; at the grafted Mg, with the molecule's proton passed on by an OH bonded to two Zn; at the grafted Mg, with the molecule's proton passed on by an OH bonded to one In and one Mg. A second learned potential made 181 further searches for saddles and relaxed 200 poses of the adsorbed gas. 10 of the lowest paths were then tried in DFT. The record gives one that runs downhill from the gas if there is one, and otherwise the lowest, preferring those without side reactions. Each saddle has a negative curvature in DFT, and was followed down on both sides. A lower path, or another reaction altogether, may exist. Any barrier between the gas and the path's start wasn't searched for in DFT.", "zero_point_terms": "They are harmonic, from the vibrations of 14 atoms at and around the reacting bonds, with all the others held. Each is for r²SCAN+rVV10's own states, and needn't suit a method whose value is between others.", "warnings": "The optimiser's points go through the program's interface for dynamics, which can warn of a trajectory's energy whenever the search jumps to an unrelated structure. A real change of electronic state at a given structure shows against its single point, and is then listed as a doubt."}, "known_errors": ["This sort of step missed our check against measurements. Against 4 measured apparent activation energies, of silanes with silica's OH and of water with Al–CH₃, with zero-point terms added, r²SCAN+rVV10 was off by 0.27 eV on average (31% of their mean size), and too low in 2. On the same structures the error was 0.26 eV (30%) in HSE06-D3(BJ), 0.28 eV (33%) in rev-vdW-DF2, 0.48 eV (56%) in RPBE. Of 5 differences over 0.3 eV between those cases, r²SCAN+rVV10 had the right sign in 3, and was off by 0.45 eV (55%) on average. One reference was measured in supercritical CO₂, and one is our slope through two measured rates. No barrier of a metal precursor, or on a nitride, was checked. As a rough test of energies, one molecule's ligand exchanges in r²SCAN+rVV10 released this share of a whole cycle's measured heat, which includes the film's condensation: 72% for Al₂O₃.", "In 97 random steps of this kind, searched with one potential, a second search with twice the tries found a path more than 0.1 eV lower, or one with no barrier, in 16, where barriers averaged 0.9 eV. Three slower ones hadn't ended, and neither search can find a mechanism that wasn't among its routes.", "On our structures, mostly of non-metals, VASP's single points repeated 133 of r²SCAN+rVV10's barriers to 0.008 eV on average (1% of their mean size), and 159 reaction energies to 0.012 eV (1%). A finer k-mesh moved such values by under 0.01 eV on average (under 1%), and by 0.17 eV at most.", "Energies are electronic ones, extrapolated to no smearing, with no zero-point, thermal or entropy terms and no spin–orbit coupling. They hold for this slab and coverage, and the slab's size wasn't varied for this case."], "reacting_bonds": {"site_and_mechanism": "at the grafted Mg, with the molecule's hydrogen going straight to the C₅H₅", "bonds_to_form": ["H117–C106", "Mg105–O116"], "bonds_to_break": ["O116–H117"], "bonds_free_to_break_or_stay": ["Mg105–C106", "Mg105–C107", "Mg105–C108", "Mg105–C109", "Mg105–C110"]}, "outcome": "One saddle was found on the path. The path's largest rise is from the adsorbed complex to the products apart.", "values": [{"quantity": "barrier", "definition": "The energy of the saddle less that of the adsorbed complex. The path itself starts 0.31 eV above the latter, and no barrier between those two was calculated.", "eV": {"r²SCAN+rVV10": 0.79, "HSE06-D3(BJ)": 0.75, "rev-vdW-DF2": 0.55, "RPBE": 0.17}, "agreement": "The slab's 3 methods with dispersion span 0.24 eV, or 30% of r²SCAN+rVV10's value.", "zero_point_term_to_add_eV": {"r²SCAN+rVV10": -0.13}}, {"quantity": "saddle's energy from the gas", "definition": "The energy of the saddle less that of the reactants apart. It's negative where the saddle lies below the gas's level.", "eV": {"r²SCAN+rVV10": -0.32, "HSE06-D3(BJ)": -0.16, "rev-vdW-DF2": -0.32, "RPBE": 0.12}, "agreement": "The slab's 3 methods with dispersion agree on the sign, and span 0.16 eV, or 50% of r²SCAN+rVV10's value. RPBE, without dispersion, has the opposite sign to r²SCAN+rVV10.", "zero_point_term_to_add_eV": {"r²SCAN+rVV10": -0.02}}, {"quantity": "reverse barrier", "definition": "The energy of the saddle less that of the path's end.", "eV": {"r²SCAN+rVV10": 0.23, "HSE06-D3(BJ)": 0.27, "rev-vdW-DF2": 0.23, "RPBE": 0.29}, "agreement": "The slab's 3 methods with dispersion span 0.04 eV, or 17% of r²SCAN+rVV10's value.", "zero_point_term_to_add_eV": {"r²SCAN+rVV10": -0.1}}, {"quantity": "largest rise", "definition": "Each method's own largest rise from one state to a later one, between the reactants and the products, among the states that it calculated. In r²SCAN+rVV10 it's from the adsorbed complex to the products apart.", "eV": {"r²SCAN+rVV10": 1.42, "HSE06-D3(BJ)": 1.3, "rev-vdW-DF2": 1.03, "RPBE": 0.17}, "agreement": "The slab's 3 methods with dispersion span 0.39 eV, or 27% of r²SCAN+rVV10's value.", "zero_point_term_to_add_eV": {"r²SCAN+rVV10": -0.08}}, {"quantity": "adsorption energy", "definition": "The energy of the adsorbed complex less that of the reactants apart. It's negative where the gas binds, before it reacts. Only places near the reacting sites were searched.", "eV": {"r²SCAN+rVV10": -1.11, "HSE06-D3(BJ)": -0.92, "rev-vdW-DF2": -0.88, "RPBE": -0.05}, "agreement": "The slab's 3 methods with dispersion agree on the sign, and span 0.23 eV, or 21% of r²SCAN+rVV10's value. RPBE, without dispersion, has the same sign as r²SCAN+rVV10.", "zero_point_term_to_add_eV": {"r²SCAN+rVV10": 0.11}}, {"quantity": "reaction energy", "definition": "The energy of the products apart less that of the reactants apart. It's negative where the step releases energy. The surface after was relaxed from this path's end, and may not be in its lowest form.", "eV": {"r²SCAN+rVV10": 0.31, "HSE06-D3(BJ)": 0.39, "rev-vdW-DF2": 0.15, "RPBE": -0.02}, "agreement": "The slab's 3 methods with dispersion agree on the sign, and span 0.24 eV, or 77% of r²SCAN+rVV10's value.", "zero_point_term_to_add_eV": {"r²SCAN+rVV10": 0.03}}, {"quantity": "reaction energy to the lowest product found", "definition": "The same equation's energy, to the lowest product of a separate search over sites and conformers, which a learned potential proposed and DFT relaxed. No path to that product was calculated. This case's series take this value. Its route or site, before it relaxed: at the grafted Mg, with the molecule's proton passed on by an OH bonded to two Zn. In it O94 is bonded to H117, Zn73 and Zn62; Mg105 is bonded to O116, O100, O76 and O97; O116 is bonded to H118, Mg105 and Zn62; H117 is bonded to O94.", "eV": {"r²SCAN+rVV10": -0.1, "HSE06-D3(BJ)": -0.02, "rev-vdW-DF2": -0.33, "RPBE": -0.8}, "agreement": "The slab's 3 methods with dispersion agree on the sign, and span 0.31 eV. RPBE, without dispersion, has the same sign as r²SCAN+rVV10."}, {"quantity": "reaction energy before anything leaves", "definition": "The energy of the path's end less that of the reactants apart.", "eV": {"r²SCAN+rVV10": -0.55, "HSE06-D3(BJ)": -0.43, "rev-vdW-DF2": -0.55, "RPBE": -0.18}, "agreement": "The slab's 3 methods with dispersion agree on the sign, and span 0.12 eV, or 22% of r²SCAN+rVV10's value. RPBE, without dispersion, has the same sign as r²SCAN+rVV10.", "zero_point_term_to_add_eV": {"r²SCAN+rVV10": 0.08}}, {"quantity": "desorption energy of what leaves", "definition": "The energy of the products apart less that of the path's end. It includes the surface's relaxation afterwards, and no barrier to it was searched for.", "eV": {"r²SCAN+rVV10": 0.86, "HSE06-D3(BJ)": 0.82, "rev-vdW-DF2": 0.71, "RPBE": 0.16}, "agreement": "The slab's 3 methods with dispersion agree on the sign, and span 0.15 eV, or 17% of r²SCAN+rVV10's value. RPBE, without dispersion, has the same sign as r²SCAN+rVV10.", "zero_point_term_to_add_eV": {"r²SCAN+rVV10": -0.05}}], "rate_constants": {"about": "log₁₀ of rates in s⁻¹ over one saddle at one site, by harmonic transition-state theory. Each takes its method's energies, and r²SCAN+rVV10's quantum vibrations of the atoms that the zero-point terms cover, with those under 50 cm⁻¹ raised to that. The spread is that of the methods with dispersion. It isn't the whole error, since tunnelling, other paths, anharmonic motion and the other atoms' entropy are left out. None is given where a barrier is too low for the theory, or from a molecule that the method binds by under 3kT. They haven't been checked against measurements, and aren't rates of growth or etching.", "tables": [{"of": "From the gas over the saddle. It's for a free site and an ideal gas at 1 Torr, and holds while adsorbed molecules mostly desorb again. None is given where they would mostly fill the site. The products lie above this saddle, so the whole step can be far slower.", "rates": [{"celsius": 200, "log10_per_second": {"r²SCAN+rVV10": null, "HSE06-D3(BJ)": 4.3, "rev-vdW-DF2": null, "RPBE": 1.3}}, {"celsius": 300, "log10_per_second": {"r²SCAN+rVV10": null, "HSE06-D3(BJ)": 3.9, "rev-vdW-DF2": null, "RPBE": 1.4}}, {"celsius": 400, "log10_per_second": {"r²SCAN+rVV10": 4.8, "HSE06-D3(BJ)": 3.6, "rev-vdW-DF2": 4.8, "RPBE": 1.5}, "spread_in_decades": 1.2}]}, {"of": "From the adsorbed complex over the saddle. The molecule can desorb instead, so this doesn't rank gases by how readily they react. The products lie above this saddle, so the whole step can be far slower.", "rates": [{"celsius": 100, "log10_per_second": {"r²SCAN+rVV10": 4.1, "HSE06-D3(BJ)": 4.6, "rev-vdW-DF2": 7.3, "RPBE": null}, "spread_in_decades": 3.2}, {"celsius": 200, "log10_per_second": {"r²SCAN+rVV10": 6.0, "HSE06-D3(BJ)": 6.4, "rev-vdW-DF2": 8.5, "RPBE": null}, "spread_in_decades": 2.5}, {"celsius": 300, "log10_per_second": {"r²SCAN+rVV10": 7.3, "HSE06-D3(BJ)": 7.6, "rev-vdW-DF2": 9.3, "RPBE": null}, "spread_in_decades": 2.0}, {"celsius": 400, "log10_per_second": {"r²SCAN+rVV10": 8.2, "HSE06-D3(BJ)": 8.4, "rev-vdW-DF2": 9.9, "RPBE": null}, "spread_in_decades": 1.7}]}, {"of": "Backwards from the path's end over the saddle. The molecule can desorb instead, so this doesn't rank gases by how readily they react.", "rates": [{"celsius": 100, "log10_per_second": {"r²SCAN+rVV10": 10.6, "HSE06-D3(BJ)": 10.1, "rev-vdW-DF2": 10.6, "RPBE": 9.7}, "spread_in_decades": 0.5}, {"celsius": 200, "log10_per_second": {"r²SCAN+rVV10": 11.0, "HSE06-D3(BJ)": 10.6, "rev-vdW-DF2": 11.0, "RPBE": null}, "spread_in_decades": 0.4}, {"celsius": 300, "log10_per_second": {"r²SCAN+rVV10": 11.2, "HSE06-D3(BJ)": 10.9, "rev-vdW-DF2": 11.2, "RPBE": null}, "spread_in_decades": 0.3}, {"celsius": 400, "log10_per_second": {"r²SCAN+rVV10": 11.4, "HSE06-D3(BJ)": 11.1, "rev-vdW-DF2": 11.4, "RPBE": null}, "spread_in_decades": 0.3}]}]}, "notes": ["Where two minima follow each other on the path, the saddle between them wasn't located. They can differ in conformation or in bonding."], "states": {"about": "All of these are r²SCAN+rVV10's, unless a key names another method. An atom's number is its place in the cell, and a bonded neighbour is any atom within about 1.3 times the sum of the covalent radii, which at a saddle can be a mere contact. Energies count from the surface before the step, with any arriving gas far away. An imaginary wavenumber is from DFT's curvature along a direction that the optimiser's model gave, so its size is a lower limit. Stiff vibrations are the harmonic ones above 1300 cm⁻¹, of the atoms around the reacting bonds alone. A slab's gap and edges are those of the whole thin slab at its k-points, surface states and underside included, so they aren't the material's own. Where a molecule has no bound empty level, its LUMO is a state of its box. The dipole is the whole cell's, and is positive where its positive end is on top.", "in_order": [{"state": "the surface before the step", "is": "a minimum", "lengths_Å": {"Mg105–C106": 2.35, "Mg105–C107": 2.32, "Mg105–C108": 2.33, "Mg105–C109": 2.36, "Mg105–C110": 2.37}, "bonded_neighbours_Å": {"Mg105": "O76 1.94, O100 1.95, C107 2.32, C108 2.33, C106 2.35, C109 2.36, C110 2.37", "C106": "H111 1.08, C107 1.42, C110 1.42, Mg105 2.35", "C107": "H112 1.08, C108 1.42, C106 1.42, Mg105 2.32", "C108": "H113 1.08, C107 1.42, C109 1.42, Mg105 2.33", "C109": "H114 1.08, C110 1.42, C108 1.42, Mg105 2.36", "C110": "H115 1.08, C109 1.42, C106 1.42, Mg105 2.37"}, "bader_charges_e": {"Mg105": 1.74, "C106": -0.23, "C107": -0.17, "C108": -0.2, "C109": -0.18, "C110": -0.21}, "gap_eV": {"r²SCAN+rVV10": 1.48, "HSE06-D3(BJ)": 2.21}, "band_edges_from_the_vacuum_eV": {"r²SCAN+rVV10": {"highest_filled": -5.65, "lowest_empty": -4.17}, "HSE06-D3(BJ)": {"highest_filled": -6.08, "lowest_empty": -3.87}}, "dipole_e_Å": -0.5}, {"state": "the arriving gas", "is": "a molecule of H₂O", "lengths_Å": {"O116–H117": 0.96}, "stiff_vibrations_per_cm": [1642, 3811, 3913], "bonded_neighbours_Å": {"O116": "H117 0.96, H118 0.96", "H117": "O116 0.96"}, "bader_charges_e": {"O116": -1.13, "H117": 0.57}, "homo_lumo_gap_eV": {"r²SCAN+rVV10": 7.22, "HSE06-D3(BJ)": 7.97}}, {"state": "the adsorbed complex", "is": "a minimum off the path, the lowest that was found with the gas whole, which may lie at another site", "energy_eV": -1.11, "lengths_Å": {"O116–H117": 0.99, "O116–Mg105": 2.1, "H117–O97": 1.71}, "bonded_neighbours_Å": {"O97": "H98 0.96, Ga83 1.83", "Mg105": "O100 2.00, O76 2.00, O116 2.10, C109 2.36, C108 2.38, C110 2.39, C107 2.42, C106 2.42", "O116": "H117 0.99, H118 0.99, Mg105 2.10", "H117": "O116 0.99"}, "bader_charges_e": {"O97": -1.25, "Mg105": 1.75, "O116": -1.33, "H117": 0.62, "sum over the atoms from the gas": -0.08}, "gap_eV": {"r²SCAN+rVV10": 0.92, "HSE06-D3(BJ)": 1.65}, "dipole_e_Å": -0.75}, {"state": "the path's start", "is": "a minimum", "energy_eV": -0.8, "lengths_Å": {"H117–C106": 2.52, "Mg105–O116": 2.12, "O116–H117": 0.97, "Mg105–C106": 2.44, "Mg105–C107": 2.41, "Mg105–C108": 2.37, "Mg105–C109": 2.38, "Mg105–C110": 2.42}}, {"state": "intermediate 1", "is": "a minimum", "energy_eV": -0.76, "lengths_Å": {"H117–C106": 1.91, "Mg105–O116": 2.02, "O116–H117": 1.0, "Mg105–C106": 3.3, "Mg105–C107": 2.96, "Mg105–C108": 2.33, "Mg105–C109": 2.34, "Mg105–C110": 2.98}}, {"state": "the saddle", "is": "a saddle", "energy_eV": -0.32, "lengths_Å": {"H117–C106": 1.28, "Mg105–O116": 1.94, "O116–H117": 1.42, "Mg105–C106": 3.07, "Mg105–C107": 2.91, "Mg105–C108": 2.47, "Mg105–C109": 2.43, "Mg105–C110": 2.86}, "angles_deg": {"O116–H117–C106": 162, "Mg105–C106–H117": 48, "H117–O116–Mg105": 90, "C106–Mg105–O116": 59, "C107–Mg105–O116": 76, "C108–Mg105–O116": 104, "C109–Mg105–O116": 104, "C110–Mg105–O116": 76}, "imaginary_wavenumber_per_cm": 625, "bonded_neighbours_Å": {"Mg105": "O116 1.94, O76 1.95, O100 1.96, C109 2.43, C108 2.47", "C106": "H111 1.09, H117 1.28, C107 1.45, C110 1.45", "C107": "H112 1.08, C108 1.38, C106 1.45", "C108": "H113 1.08, C107 1.38, C109 1.45, Mg105 2.47", "C109": "H114 1.08, C110 1.38, C108 1.45, Mg105 2.43", "C110": "H115 1.08, C109 1.38, C106 1.45", "O116": "H118 0.97, Mg105 1.94", "H117": "C106 1.28"}, "bader_charges_e": {"Mg105": 1.75, "C106": -0.18, "C107": -0.06, "C108": -0.17, "C109": -0.2, "C110": -0.07, "O116": -1.33, "H117": 0.37}, "gap_eV": {"r²SCAN+rVV10": 1.68, "HSE06-D3(BJ)": 2.45}, "dipole_e_Å": -0.41}, {"state": "the path's end", "is": "a minimum", "energy_eV": -0.55, "lengths_Å": {"H117–C106": 1.1, "Mg105–O116": 1.88, "O116–H117": 2.45, "Mg105–C106": 3.18, "Mg105–C107": 3.18, "Mg105–C108": 2.79, "Mg105–C109": 2.46, "Mg105–C110": 2.69}, "bonded_neighbours_Å": {"Mg105": "O116 1.88, O76 1.95, O100 1.97, C109 2.46, C110 2.69", "C106": "H117 1.10, H111 1.10, C107 1.49, C110 1.49", "C107": "H112 1.08, C108 1.35, C106 1.49", "C108": "H113 1.08, C107 1.35, C109 1.46", "C109": "H114 1.08, C110 1.36, C108 1.46, Mg105 2.46", "C110": "H115 1.08, C109 1.36, C106 1.49, Mg105 2.69", "O116": "H118 0.96, Mg105 1.88", "H117": "C106 1.10"}, "bader_charges_e": {"Mg105": 1.75, "C106": -0.01, "C107": -0.04, "C108": -0.07, "C109": -0.16, "C110": -0.1, "O116": -1.4, "H117": 0.09}, "gap_eV": {"r²SCAN+rVV10": 2.21, "HSE06-D3(BJ)": 3.05}, "dipole_e_Å": -0.15}, {"state": "the surface after the step", "is": "a minimum", "lengths_Å": {"Mg105–O116": 1.85}, "stiff_vibrations_per_cm": [3792], "bonded_neighbours_Å": {"Mg105": "O116 1.85, O76 1.92, O100 1.92", "O116": "H118 0.96, Mg105 1.85"}, "bader_charges_e": {"Mg105": 1.75, "O116": -1.4}, "gap_eV": {"r²SCAN+rVV10": 2.2, "HSE06-D3(BJ)": 3.35}, "band_edges_from_the_vacuum_eV": {"r²SCAN+rVV10": {"highest_filled": -6.31, "lowest_empty": -4.11}, "HSE06-D3(BJ)": {"highest_filled": -7.15, "lowest_empty": -3.8}}, "dipole_e_Å": -0.44}, {"state": "the leaving gas", "is": "a molecule of C₅H₆", "lengths_Å": {"H117–C106": 1.1}, "bonded_neighbours_Å": {"C106": "H111 1.10, H117 1.10, C110 1.50, C107 1.50", "C107": "H112 1.08, C108 1.35, C106 1.50", "C108": "H113 1.08, C107 1.35, C109 1.46", "C109": "H114 1.08, C110 1.35, C108 1.46", "C110": "H115 1.08, C109 1.35, C106 1.50", "H117": "C106 1.10"}, "bader_charges_e": {"C106": 0.02, "C107": -0.05, "C108": -0.04, "C109": -0.04, "C110": -0.05, "H117": 0.03}, "homo_lumo_gap_eV": {"r²SCAN+rVV10": 4.15, "HSE06-D3(BJ)": 5.0}}]}, "structures": {"about": "Positions in Å of the reacting groups and the atoms that hold them, with the vacuum along +z. The slab is periodic in its plane, so two bonded atoms may be printed a cell apart. The minima and saddles are r²SCAN+rVV10's.", "the path's start": "O76 3.83 3.41 16.35; O100 2.52 1.54 17.75; Mg105 4.25 2.52 18.07; C106 5.51 2.50 20.16; C107 5.83 3.69 19.46; C108 4.64 4.46 19.37; C109 3.60 3.75 20.01; C110 4.13 2.53 20.49; H111 6.20 1.72 20.45; H112 6.79 4.00 19.09; H113 4.57 5.43 18.88; H114 2.58 4.09 20.13; H115 3.60 1.78 21.05; O116 5.77 1.17 17.47; H117 6.46 1.45 18.09; H118 6.21 1.00 16.61", "the saddle": "O76 3.83 3.38 16.35; O100 2.45 1.81 17.97; Mg105 4.35 2.27 17.87; C106 6.83 2.03 19.66; C107 6.77 3.35 19.06; C108 5.54 3.90 19.31; C109 4.80 2.98 20.16; C110 5.59 1.88 20.41; H111 7.76 1.55 19.96; H112 7.54 3.80 18.45; H113 5.20 4.85 18.94; H114 3.80 3.15 20.55; H115 5.32 1.02 21.00; O116 5.67 0.89 17.55; H117 6.45 1.37 18.62; H118 6.21 0.95 16.74", "the path's end": "O76 3.80 3.30 16.36; O100 2.30 1.66 17.89; Mg105 4.22 2.05 17.80; C106 6.18 2.49 20.26; C107 6.41 3.70 19.41; C108 5.22 4.29 19.13; C109 4.16 3.52 19.78; C110 4.70 2.45 20.42; H111 6.68 2.58 21.23; H112 7.37 4.05 19.06; H113 5.09 5.17 18.52; H114 3.11 3.77 19.73; H115 4.17 1.70 20.99; O116 5.63 0.82 17.65; H117 6.57 1.59 19.78; H118 6.23 0.98 16.91"}, "run_times": ["search for the lowest product with the learned potential PET-MAD and D3(BJ), 2 runs (118 to 126 atoms): 792 to 932 s each on 16 vCPUs (AMD EPYC).", "first guesses at the step's saddles with the learned potential PET-MAD and D3(BJ), 2 runs (118 to 126 atoms): 482 to 745 s each on 16 vCPUs (AMD EPYC).", "relaxations with a learned potential, and not DFT, 3 runs (107 to 118 atoms): 39 to 44 s each on one shared H100.", "checks of the proposed structures with the learned potential PET-MAD and D3(BJ), 3 runs (118 to 126 atoms): 69 to 351 s each on 8 vCPUs (AMD EPYC, Intel Xeon).", "r²SCAN+rVV10 relaxation in our DFT code, with the learned potential PET-MAD choosing the steps, 15 runs (105 to 118 atoms): 54 to 307 s each on 16 vCPUs (AMD EPYC, Intel Xeon).", "r²SCAN+rVV10 single point in our DFT code, with a search for lower electronic states, 19 runs (105 to 118 atoms): 51 to 221 s each on 16 vCPUs (AMD EPYC, AMD EPYC 9755, Intel Xeon).", "r²SCAN+rVV10 relaxation of a molecule in our DFT code, with the learned potential PET-MAD choosing the steps, 4 runs (3 to 21 atoms): 12 to 59 s each on 8 vCPUs (AMD EPYC, Intel Xeon).", "r²SCAN+rVV10 single point of a molecule in our DFT code, with a search for lower electronic states, 4 runs (3 to 21 atoms): 15 to 98 s each on 8 vCPUs (AMD EPYC, Intel Xeon).", "search for the step's paths with the learned potential PET-MAD and D3(BJ) (118 atoms): 7,866 s on 16 vCPUs (AMD EPYC).", "searches for saddles and their ends with a learned potential, and not DFT, 3 runs (118 atoms): 29 to 438 s each on one shared H100.", "turning groups about their bonds, with no energies: 4 s on 4 vCPUs (AMD EPYC).", "r²SCAN+rVV10 search for saddles and their ends in our DFT code, with the learned potential PET-MAD choosing the steps, 3 runs (118 atoms): 455 to 2,953 s each on 16 vCPUs (AMD EPYC, Intel Xeon).", "rev-vdW-DF2 single point in our DFT code, with a search for lower electronic states, 2 runs (107 to 115 atoms): 41 to 99 s each on 16 vCPUs (AMD EPYC, Intel Xeon).", "RPBE single point in our DFT code, with a search for lower electronic states, 2 runs (107 to 115 atoms): 85 to 86 s each on 16 vCPUs (Intel Xeon).", "HSE06-D3(BJ) single point in our DFT code, with a search for lower electronic states (107 atoms): 15 s on one H100.", "ωB97M-V single point in our DFT code, with a search for lower electronic states (107 atoms): 25 s on one H100.", "rev-vdW-DF2 single point of a molecule in our DFT code, with a search for lower electronic states, 2 runs (3 to 11 atoms): 11 to 54 s each on 8 vCPUs (AMD EPYC, Intel Xeon).", "RPBE single point of a molecule in our DFT code, with a search for lower electronic states, 2 runs (3 to 11 atoms): 6 to 31 s each on 8 vCPUs (AMD EPYC, Intel Xeon).", "HSE06-D3(BJ) single point of a molecule in our DFT code, with a search for lower electronic states, 2 runs (3 to 11 atoms): 12 to 60 s each on 8 vCPUs (AMD EPYC, Intel Xeon).", "HSE06-D3(BJ) single point in our DFT code, with a search for lower electronic states (115 atoms): 285 s on 16 vCPUs (Intel Xeon).", "rev-vdW-DF2 single points on 4 structures in our DFT code, with a search for lower electronic states (118 atoms): 211 s on 16 vCPUs (AMD EPYC 9R45).", "RPBE single points on 4 structures in our DFT code, with a search for lower electronic states (118 atoms): 257 s on 16 vCPUs (AMD EPYC 9755).", "HSE06-D3(BJ) single points on 4 structures in our DFT code, with a search for lower electronic states (118 atoms): 59 s on one H100.", "r²SCAN+rVV10 force constants by finite differences in our DFT code, 5 runs (107 to 118 atoms): 230 to 2,196 s each on 16 vCPUs (AMD EPYC, Intel Xeon).", "r²SCAN+rVV10 force constants by finite differences in our DFT code, 2 runs (3 to 11 atoms): 35 to 543 s each on 8 vCPUs (AMD EPYC, Intel Xeon)."]}